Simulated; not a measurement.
{"formula": "NiPd2Pt3", "space_group": "C2/c", "property": "relaxed structure and formation energy", "method": {"name": "r²SCAN", "program": "dft", "known_error": "On magnetic metals in our tests, it missed measured formation enthalpies by 0.08 eV per atom and volumes by 2% on average. Its competing phases and elements may have used any of our builds. Put on one zero, their energies agreed within 0.13 meV per atom in nine of ten, but about one magnetic run in fifty ended in another state."}, "notes": ["A learned potential took the relaxation's first steps, and DFT finished it. No distortion of lower symmetry was looked for, except any that an order of spins or orbitals brings, so the crystal may be unstable against one.", "The values with spin–orbit coupling rest on a further run, with no atom moved and the spins started along c. All the others leave it out.", "The hull is built from a list of measured and predicted phases of these elements, in the same method. Most of those were relaxed by a learned potential and then loosely by DFT, which in a few left the potential's cell as it was.", "In our tests the cohesive energies of 22 transition metals missed by 0.4 eV per atom on average, and a compound carries its elements' errors in proportion.", "The states at the Fermi level are averaged over about 0.1 eV.", "A label such as Pt1 counts that element's sites, in the structure's order.", "The formation energy is relative to ferromagnetic fcc Ni, fcc Pd (ferromagnetic in r²SCAN, unlike the real metal; the moments lower that metal by about 10 meV per Pd atom) and fcc Pt.", "Our list of phases has no other structure of this formula, so none was compared.", "r²SCAN can give a metal moments that are too large, or that the real one lacks, and can choose the wrong order."], "structure": {"cell": {"a": 13.344, "b": 5.496, "c": 4.777, "beta": 90.03}, "sites": [["Ni", "4e", 0, 0.1289, 0.25], ["Pd", "8f", 0.1628, 0.1211, 0.5786], ["Pt", "4e", 0, 0.6346, 0.25], ["Pt", "8f", 0.164, 0.373, 0.081]], "relaxed_in": "r²SCAN", "before_relaxation": {"source": "a calculated one from the Alexandria database", "space_group": "C2/c", "cell": {"a": 13.48, "b": 5.535, "c": 4.807, "beta": 90.07}, "sites": [["Ni", "4e", 0, 0.1285, 0.25], ["Pd", "8f", 0.163, 0.1217, 0.5792], ["Pt", "4e", 0, 0.6346, 0.25], ["Pt", "8f", 0.1647, 0.3735, 0.0819]]}}, "values": {"formation_energy_eV_per_atom": -0.049, "energy_above_hull_meV_per_atom": 44, "cohesive_energy_eV_per_atom": 5.03, "band_gap_eV": 0.0, "states_at_fermi_level_per_eV_per_atom": 1.08, "unenhanced_sommerfeld_coefficient_mJ_per_K2_per_mol_of_atoms": 2.55, "density_g_per_cm3": 16.25, "volume_Å3_per_atom": 14.6, "magnetic_order": "ferromagnetic", "kind_of_order_is_decided_in_this_method": true, "net_moment_μB_per_formula_unit": 2.76, "formation_energy_with_spin_orbit_eV_per_atom": -0.046, "band_gap_with_spin_orbit_eV": 0.0, "states_at_fermi_level_with_spin_orbit_per_eV_per_atom": 1.12, "dimensions_of_bonding": 3, "is_polar": false, "nearest_neighbours_Å": {"Ni–Pd": 2.68, "Pd–Pt": 2.68, "Ni–Pt": 2.69}, "neighbours": {"Ni": "4 Pd (2 at 2.68 and 2 at 2.70 Å), 6 Pt (2 at 2.69, 3 at 2.72 and 1 at 2.78 Å) and 2 Ni at 2.78 Å [cuboctahedron]", "Pd": "2 Ni at 2.68 and 2.70 Å, 7 Pt at 2.68 to 2.83 Å and 3 Pd (2 at 2.73 and 1 at 2.83 Å) [cuboctahedron]", "Pt1": "2 Pd at 2.68 Å, 6 Pt (2 at 2.70, 2 at 2.74 and 2 at 2.81 Å) and 4 Ni (3 at 2.72 and 1 at 2.78 Å) [cuboctahedron]", "Pt2": "1 Ni at 2.69 Å, 5 Pt (1 at 2.70, 1 at 2.74 and 3 at 2.77 Å) and 6 Pd at 2.72 to 2.83 Å [cuboctahedron]"}, "lowest_mixture_of_other_formulas": [{"formula": "NiPdPt2", "space_group": "P4/mmm", "share_of_atoms": 0.667, "formation_energy_eV_per_atom": -0.12, "structure_is_from": "Alexandria"}, {"formula": "PdPt", "space_group": "R-3m", "share_of_atoms": 0.333, "formation_energy_eV_per_atom": -0.04, "structure_is_from": "the Materials Project"}], "energy_above_that_mixture_meV_per_atom": 44}, "run_times": {"relaxation_and_ground_state": ["The learned potential PET-OMat, first guess at the structure, which DFT may not use (12 atoms): 7 s on 4 vCPUs (Intel Xeon).", "r²SCAN single point, 2 runs (12 atoms): 15 s (60 k-points, spin-polarised) and 17 s (192 k-points, light settings) on 4 vCPUs.", "r²SCAN single point, 18 runs (spin-polarised): from 13 s (12 atoms, 192 k-points, light settings) to 83 s (48 atoms, 48 k-points, light settings) on 16 vCPUs, summing to 13 min.", "r²SCAN relaxation, 3 runs (spin-polarised): from 23 s (12 atoms, 216 k-points, 5 steps) to 1.8 min (12 atoms, 540 k-points, 4 steps) on 16 vCPUs, summing to 3.0 min.", "r²SCAN single point with band energies (12 atoms, 540 k-points, bands at 320 k-points, spin-polarised): 65 s on 16 vCPUs (AMD EPYC).", "r²SCAN single point with density of states (12 atoms, 120 k-points, 960-point k-mesh for the density of states, spin-polarised): 37 s on 16 vCPUs (Intel Xeon).", "r²SCAN+SOC single point with density of states (12 atoms, 120 k-points, 960-point k-mesh for the density of states): 2.9 min on 16 vCPUs (Intel Xeon).", "Together these used 5.5 vCPU-hours."]}}